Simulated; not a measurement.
{"formula": "ScTiCo", "space_group": "P-62m", "property": "plasma frequency and Fermi velocity", "method": {"name": "r²SCAN", "program": "The DFT code and BoltzTraP2 26.3.1", "known_error": "In our tests on 28 metals, its plasma frequencies missed the measured ones by 13% in the median and were mostly too high, most of all in the magnets Fe and FeSn, at 1.7 and 2.6 times the measured."}, "notes": ["BoltzTraP2 interpolated the bands from 297 irreducible k-points. The sums over the Fermi surface are at 300 K, without spin–orbit coupling. The plasma frequency is Drude's, unscreened. All electrons are taken to have one mean free path λ, which isn't calculated. Correlations that make electrons heavier are left out.", "The remaining notes are on the crystal's structure and ground state.", "r²SCAN puts the magnetic metals Cr, Fe and Co too low in energy beside many of their compounds, so one that has been made can seem unstable, most of all where that element is among its competing phases."], "structure": {"cell": {"a": 6.253, "c": 4.353}, "sites": [["Sc", "3f", 0.4136, 0, 0], ["Ti", "3g", 0.7382, 0, 0.5], ["Co", "1a", 0, 0, 0], ["Co", "2d", "1/3", "2/3", 0.5]], "relaxed_in": "r²SCAN", "starting_structure": "a calculated one from the Alexandria database"}, "values": {"plasma_frequency_eV": 2.87, "rms_fermi_velocity_1e5_m_per_s": 2.12, "resistivity_times_mean_free_path_1e-16_ohm_m2": 14.1, "lowest_plasma_frequency_eV": 2.26, "highest_plasma_frequency_eV": 3.8, "resistivity_times_mean_free_path_along_best_axis_1e-16_ohm_m2": 7.73, "resistivity_times_mean_free_path_along_worst_axis_1e-16_ohm_m2": 23.8}, "ground_state": {"method": "r²SCAN", "program": "dft", "energy_above_hull_meV_per_atom": 107, "magnetic_order": "none"}, "notes_on_the_results": {"notes": ["The plasma frequency is 2.26 eV in the ab plane and 3.80 along c, with a root mean square of 2.87. On their own k-mesh, these sums have 1.15 states per eV and atom at the Fermi level.", "The resistivity times λ is 23.8 × 10⁻¹⁶ Ω m² in the ab plane and 7.73 along c, with a harmonic mean of 14.1.", "The remaining notes are on the crystal's structure and ground state.", "Another structure of this formula, one from our own calculations in space group Pnma, lies 46 meV per atom below the crystal."]}, "run_times": {"this_property": ["r²SCAN single point with band energies, 2 runs (9 atoms, 441 k-points): 24 s (bands at 60 k-points) and 34 s (bands at 128 k-points) on 4 vCPUs (AMD EPYC).", "r²SCAN single point with band energies, 3 runs (9 atoms, 441 k-points): from 15 s (bands at 297 k-points) to 26 s (bands at 320 k-points) on 16 vCPUs (AMD EPYC), summing to 61 s.", "BoltzTraP2, band interpolation and Boltzmann transport, 3 runs (9 atoms, 6 bands): from 3 s (60 irreducible k-points) to 5 s (297 irreducible k-points) on 4 vCPUs (AMD EPYC), summing to 11 s.", "Together these used 21 vCPU-minutes."]}}